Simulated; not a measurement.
{"formula": "CrVAsO6", "space_group": "P4_2nm", "property": "surface energy and band edges", "of": {"face": "(1 0 0)", "termination": "3 O, with CrVAs at 0.87 Å beneath it as cut"}, "method": {"name": "r²SCAN+U (U = 1 eV on Cr and 1 eV on V) on a slab", "program": "dft", "known_error": "Magnets with a gap are untested, and on ten faces of other crystals ionisation energies were on average 0.8 eV too low in r²SCAN and 0.4 eV off in HSE06, and up to 1.7 and 1.1 too low. No slab in those tests had a U."}, "notes": ["The slab was started in the crystal's magnetic order, and no other was tried at the face.", "The band edges are the crystal's own, and leave out the face's states in the gap.", "The moments are sizes, for each element's outermost atoms, however deep those lie. Each is within a sphere whose radius is about 0.4 of its atom's shortest bond, so a change in that bond at the face changes the value by that alone.", "The cut breaks 5.2 As–O (1.84 Å), 5.2 Cr–O (1.96 Å) and 5.2 V–O (1.92 Å) bonds per nm², for the two new faces together.", "The slab is bare and stoichiometric. A learned potential (PET-OMat) chose its cut and starting positions, from which r²SCAN+U relaxed it, with its middle held. A reconstruction may have been missed.", "The remaining notes are on the crystal's structure and ground state.", "In our tests on oxides, the gap in r²SCAN with a U missed measured ones by 0.5 eV on average, and was about as often too wide as too narrow.", "r²SCAN+U can choose the wrong magnetic order, or give one to a crystal that really has none."], "caution": "Some of these results are doubtful; see the notes after them.", "structure": {"cell": {"a": 4.441, "c": 8.74}, "sites": [["Cr", "2a", 0, 0, 0], ["V", "2a", 0, 0, 0.3309], ["As", "2a", 0, 0, 0.6642], ["O", "4c", 0.1883, 0.1883, 0.503], ["O", "4c", 0.1944, 0.1944, 0.8217], ["O", "4c", 0.2077, 0.2077, 0.1662]], "relaxed_in": "r²SCAN+U (U = 1 eV on Cr and 1 eV on V)", "starting_structure": "a calculated one from the Alexandria database", "slab": {"atoms": 90, "thickness_A": 22.2, "surface_cell": {"a": 4.44, "b": 8.74, "gamma": 90.0}}}, "values": {"surface_energy_J_per_m2": 1.2, "ionisation_energy_eV": 7.15, "electron_affinity_eV": 6.02, "gap_at_face_eV": 0.65, "filled_surface_states_above_valence_top_eV": 0.49, "tensile_surface_stress_averaged_over_directions_N_per_m": 0.9, "outer_atoms_move_out_from_slab_middle_A": {"O": 0.08}, "moment_within_spheres_of_topmost_atoms_μB": {"Cr": 2.35, "V": 0.71}, "their_moment_within_spheres_in_the_crystal_μB": {"Cr": 2.35, "V": 0.86}}, "ground_state": {"method": "r²SCAN+U", "program": "dft", "energy_above_hull_meV_per_atom": 0, "magnetic_order": "antiferromagnetic"}, "notes_on_the_results": {"notes": ["A calculation of the band edges in HSE06 failed, since the slab's spins changed in one of its runs.", "In the slab's middle, the orbitals that have a U started from the crystal's own filling. Near its faces they went on from a thinner slab's, which had started from that too. The free atoms were slightly shaken. Some or all of the outer V ions ended in another filling than the crystal's. The outer ions' other fillings weren't searched, and one may lie lower."]}, "run_times": {"this_property": ["The learned potential PET-OMat, first guess at the structure, which DFT may not use (18 atoms): 9 s on 4 vCPUs (Intel Xeon).", "The learned potential PET-OMat, screening and relaxations of candidate slabs, 4 runs: from 49 s (at most 96 atoms, 1 face) to 4.2 min (at most 96 atoms, 10 faces) on 16 vCPUs, summing to 8.9 min.", "r²SCAN+U relaxation in a fixed cell, 8 runs (spin-polarised): from 21 s (18 atoms, 96 k-points, 6 steps) to 4.7 min (72 atoms, 6 k-points, cell with vacuum, 12 steps) on 16 vCPUs, summing to 17 min.", "r²SCAN+U single point, 3 runs (18 atoms, spin-polarised): from 33 s (96 k-points) to 59 s (105 k-points) on 4 vCPUs (Intel Xeon), summing to 2.1 min.", "r²SCAN+U single point, 11 runs (spin-polarised): from 24 s (18 atoms, 220 k-points) to 42 min (90 atoms, 78 k-points, cell with vacuum) on 16 vCPUs, summing to 66 min.", "r²SCAN+U single point with band energies (90 atoms, 28 k-points, bands at 35 k-points, spin-polarised, cell with vacuum): 6.1 min on 16 vCPUs (AMD EPYC).", "r²SCAN+U single point with band energies (18 atoms, 75 k-points, bands at 1 k-point, spin-polarised): 26 s on 4 vCPUs (Intel Xeon).", "HSE06 single point with band energies (18 atoms, 75 k-points, bands at 2 k-points, spin-polarised): 44 s on 16 vCPUs (AMD EPYC).", "HSE06 single point (54 atoms, 8 k-points, spin-polarised, cell with vacuum): 89 min on 16 vCPUs (AMD EPYC).", "Together these used 50 vCPU-hours.", "These runs were for 3 cuts of its faces together."]}}